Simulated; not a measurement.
{"formula": "SrCuNiF6", "space_group": "C2", "property": "electric field gradients and quadrupole couplings", "method": {"name": "r²SCAN+U (U = 3 eV on Cu and 2.4 eV on Ni)", "program": "our DFT code", "known_error": "In our tests on 74 crystals, none a known magnet or with a U, 83 quadrupole couplings lay typically 10% from the measured ones, but small ones can be far off, and in four salts with nearly degenerate d orbitals Fe's Mössbauer splittings were mostly 1.6 to 3 times too large."}, "notes": ["The gradients are for atoms at rest. Vzz is the tensor's principal value of largest size. A coupling is the size of eQVzz/h, for the isotope's tabulated quadrupole moment Q (Stone, IAEA, INDC(NDS)-0833, 2021). A site's number counts its element's sites in the structure's order.", "The gradient at Ni is less sure than the known error says. In our repeats of gradients over 0.3 × 10²¹ V/m² that passed our other checks, our DFT code's and VASP's sizes differed by over a quarter at 17 of 48 sites of Ni and 12 of 44 of Ir, against 4% of all others.", "The gradients are those of the magnetic state, whose order, uneven filling of the orbitals or slight distortion can give a site a gradient or an asymmetry that the structure's symmetry forbids. Where it makes a site's atoms differ, the largest is given. An NQR line leaves out the hyperfine field of that order, which would split it.", "The remaining notes are on the crystal's structure and ground state.", "In our tests on five chlorides and bromides, the gap in r²SCAN with a U was up to 1.5 eV too narrow. We have tested no fluoride, whose gap may be several eV too narrow.", "r²SCAN+U can choose the wrong magnetic order, or give one to a crystal that really has none.", "Where Cu is beyond divalent, the gap and the moments can be false: r²SCAN with a U gave both to LaCuO₃, whose films are paramagnetic metals (Wang et al., arXiv:2504.07369, 2025)."], "caution": "Some of these results are doubtful; see the notes after them.", "structure": {"cell": {"a": 5.392, "b": 8.896, "c": 5.248, "beta": 91.97}, "sites": [["Sr", "2a", 0, 0, 0], ["Cu", "2b", 0, 0.3277, 0.5], ["Ni", "2b", 0, 0.6639, 0.5], ["F", "4c", 0.1345, 0.4893, 0.7104], ["F", "4c", 0.1678, 0.8085, 0.7325], ["F", "4c", 0.1814, 0.1756, 0.6954]], "relaxed_in": "r²SCAN+U (U = 3 eV on Cu and 2.4 eV on Ni)", "starting_structure": "a calculated one from the Alexandria database"}, "values": {"sites": {"Sr": {"Vzz_1e21_V_per_m2": -3.38, "asymmetry": 0.31, "isotope": "87Sr", "quadrupole_coupling_size_MHz": 24.9, "highest_NQR_line_MHz": 4.12}, "Cu": {"Vzz_1e21_V_per_m2": -27.5, "asymmetry": 0.03, "Vzz_axis": "at 86° to its shortest bond (to F)", "isotope": "63Cu", "quadrupole_coupling_size_MHz": 146, "highest_NQR_line_MHz": 73.2}, "Ni": {"Vzz_1e21_V_per_m2": 1.97, "asymmetry": 0.05, "isotope": "61Ni", "quadrupole_coupling_size_MHz": 7.73, "highest_NQR_line_MHz": 3.87}, "F1": {"Vzz_1e21_V_per_m2": -6.78, "asymmetry": 0.6}, "F2": {"Vzz_1e21_V_per_m2": 4.92, "asymmetry": 0.85}, "F3": {"Vzz_1e21_V_per_m2": -7.29, "asymmetry": 0.61}}}, "ground_state": {"method": "r²SCAN+U", "program": "our DFT code", "energy_above_hull_meV_per_atom": 34, "magnetic_order": "ferromagnetic", "kind_of_order_is_decided_in_this_method": false}, "notes_on_the_results": {"notes": ["By Löwdin's projections, Cu's d orbitals hold 9.15 electrons, and dxy + dx²−y² − (dxz + dyz)/2 − dz² is −0.80, with z along the axis of Vzz. These counts move charge from anions to cations, so they compare only between sites with like neighbours, and to about 0.03 electron. A positive imbalance makes Vzz more positive, but uneven p orbitals, which aren't counted, often outweigh it.", "Where the asymmetry is near 1, Vzz's sign and axis say little.", "The remaining notes are on the crystal's structure and ground state.", "The magnetic order is undecided, since the lowest states are too close to rank with confidence.", "The gap depends on the order: in r²SCAN+U and on the same k-points, another state, with opposed spins and no net moment, has a gap that is 0.08 eV wider.", "The electrons with a U may settle in several states, and this is the lowest that a search found in this cell."]}, "run_times": {"this_property": ["Our DFT code, r²SCAN+U single point with electric field gradients (9 atoms, 300 k-points, spin-polarised): 29 s on 16 vCPUs (AMD EPYC).", "Our DFT code, r²SCAN+U single point (9 atoms, 300 k-points, spin-polarised): 33 s on 16 vCPUs (AMD EPYC).", "Together these used 17 vCPU-minutes."]}}